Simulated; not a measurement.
{"formula": "CuHg2AlS4", "space_group": "I-4", "property": "surface energy and band edges", "of": {"face": "(0 0 1)", "terminations": ["Cu (out of CuHg), with 2 S at 1.37 Å beneath it as cut", "Hg (out of CuHg), with 2 S at 1.37 Å beneath it as cut"]}, "method": {"name": "r²SCAN on a slab", "program": "dft"}, "notes": ["The cut shares one plane's atoms unevenly between the two sides, and a face that ends in a whole plane can have very different values.", "The cut breaks 6.3 Cu–S (2.30 Å) and 6.3 Hg–S (2.57 Å) bonds per nm², for the two new faces together.", "The slab's two sides differ, so its energy and stress are their means, and any pair of numbers is in the order of the terminations.", "The slab is bare and stoichiometric. A learned potential (PET-OMat) chose its cut.", "The values leave out spin–orbit coupling.", "The remaining notes are on the crystal's structure and ground state.", "r²SCAN puts Cu's and Ag's filled d levels too high, so such a compound's gap is typically 0.6 to 1.1 eV too narrow, and can close."], "caution": "Some of these results are doubtful; see the notes after them.", "values": {"mean_surface_energy_J_per_m2": null, "ionisation_energy_eV": null, "electron_affinity_eV": null}, "structure": {"cell": {"a": 5.648, "c": 10.938}, "sites": [["Cu", "2a", 0, 0, 0], ["Hg", "2b", 0, 0, 0.5], ["Hg", "2c", 0, 0.5, 0.25], ["Al", "2d", 0, 0.5, 0.75], ["S", "8g", 0.2057, 0.2531, 0.8745]], "relaxed_in": "r²SCAN", "starting_structure": "a calculated one from the Alexandria database", "slab": {"atoms": 32, "thickness_A": 21.9, "surface_cell": {"a": 5.65, "b": 5.65, "gamma": 90.0}}}, "ground_state": {"method": "r²SCAN", "program": "dft", "energy_above_hull_meV_per_atom": 16, "magnetic_order": "none"}, "notes_on_the_results": {"notes": ["As cut, the slab has an electric field inside, from a polar cut or from charge that passes between its sides, and it wasn't relaxed. Another termination of this face needn't have one. Such a field tilts a slab's levels, and makes its energy depend on its thickness. So its figures are unreliable, and none is given as a value."], "on_the_method": {"known_error": "None applies, since it gives no value."}}, "run_times": {"this_property": ["The learned potential PET-OMat, first guess at the structure, which DFT may not use (8 atoms): 17 s on 4 vCPUs (Intel Xeon).", "The learned potential PET-OMat, screening and relaxations of candidate slabs, 4 runs (at most 128 atoms): from 51 s (1 face) to 7.6 min (14 faces) on 16 vCPUs, summing to 11 min.", "r²SCAN single point, 18 runs: from 16 s (16 atoms, 99 k-points) to 6.4 min (96 atoms, 30 k-points, cell with vacuum) on 16 vCPUs, summing to 36 min.", "r²SCAN single point, 7 runs: from 22 s (8 atoms, 225 k-points) to 3.4 min (16 atoms, 650 k-points) on 4 vCPUs, summing to 9.5 min.", "r²SCAN relaxation in a fixed cell, 4 runs (cell with vacuum): from 67 s (48 atoms, 8 k-points, 6 steps) to 2.5 min (48 atoms, 9 k-points, 7 steps) on 16 vCPUs, summing to 7.5 min.", "r²SCAN single point with band energies (80 atoms, 12 k-points, bands at 14 k-points, cell with vacuum): 3.4 min on 16 vCPUs (AMD EPYC).", "r²SCAN single point with band energies (8 atoms, 5×5×5 k-mesh, bands at 1 k-point): 11 s on 4 vCPUs (AMD EPYC).", "HSE06 single point with band energies (8 atoms, 5×5×5 k-mesh, bands at 1 k-point): 32 s on 16 vCPUs (AMD EPYC).", "HSE06 single point (48 atoms, 6 k-points, cell with vacuum): 37 min on 16 vCPUs (AMD EPYC).", "Together these used 26 vCPU-hours.", "These runs were for 6 cuts of its faces together."]}}